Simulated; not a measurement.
{"formula": "NH4Sc(NH3)F4", "space_group": "C2", "property": "spin–orbit splittings at the band edges", "method": {"name": "r²SCAN with spin–orbit coupling", "program": "dft", "known_error": "In our tests on 11 semiconductors with no atom heavier than tellurium, r²SCAN's split-off energies were typically 5% under the measured ones (in Carrier and Wei, arXiv:cond-mat/0403409), while its gaps are usually too narrow, and its spin splittings have had only one test against measurement (Sakano et al., arXiv:1205.3005)."}, "notes": ["The bands, and so the gap, were made self-consistent with spin–orbit coupling, with no atom moved.", "The remaining notes are on the crystal's structure and ground state.", "The gap in r²SCAN+rVV10 is typically 20 to 30% too narrow, by our tests."], "caution": "The crystal's structure or ground state is in some doubt; see the notes after the results.", "values": {"r²SCAN_gap_without_the_coupling_eV": 6.14, "r²SCAN_gap_with_the_coupling_eV": 6.14, "valence_top_at": "Γ", "conduction_bottom_at": "Γ", "valence_spin_splitting_meV": 0, "valence_spin_splitting_coefficient_α_eV_Å": "under 0.05", "conduction_spin_splitting_meV": 0, "conduction_spin_splitting_coefficient_α_eV_Å": "under 0.05"}, "structure": {"cell": {"a": 10.205, "b": 6.719, "c": 7.66, "beta": 115.07}, "sites": [["Sc", "2a", 0, 0, 0], ["Sc", "2b", 0, 0.0038, 0.5], ["N", "4c", 0.0986, 0.5108, 0.3419], ["N", "4c", 0.2359, 0.0022, 0.053], ["H", "4c", 0.0195, 0.6031, 0.3443], ["H", "4c", 0.0601, 0.4368, 0.211], ["H", "4c", 0.1296, 0.4106, 0.4541], ["H", "4c", 0.1855, 0.5976, 0.3551], ["H", "4c", 0.2163, 0.6255, 0.8674], ["H", "4c", 0.217, 0.3833, 0.8597], ["H", "4c", 0.2367, 0.4956, 0.0597], ["F", "2a", 0, 0.2978, 0], ["F", "2a", 0, 0.714, 0], ["F", "4c", 0.0757, 0.011, 0.2922], ["F", "4c", 0.1335, 0.7901, 0.651], ["F", "4c", 0.1502, 0.2161, 0.6317]], "relaxed_in": "r²SCAN+rVV10", "starting_structure": "a guess, made by putting other elements into another crystal's structure, and relaxing or resizing it with learned potentials"}, "ground_state": {"method": "r²SCAN+rVV10", "program": "dft", "energy_above_hull_meV_per_atom": 0, "magnetic_order": "none"}, "notes_on_the_results": {"notes": ["Without the coupling, neither edge is a threefold level that lies clear of the other bands, so no split-off energy is given.", "Spins at the valence edge: the band's two branches lie within 1 meV of each other. Near Γ they have no splitting that is linear in k, or one with a coefficient under 0.05 eV Å.", "Spins at the conduction edge: the band's two branches lie within 1 meV of each other. Near Γ they have no splitting that is linear in k, or one with a coefficient under 0.05 eV Å.", "The remaining notes are on the crystal's structure and ground state.", "The crystal's relaxation began in space group P1 with 28 atoms in the primitive cell, and ended within 0.03 Å of the higher symmetry of space group C2.", "Started from a learned potential's guess instead, DFT relaxes the crystal into another form, with space group P-1 and 8.72 Å³ per atom, which is 3 meV per atom lower."]}, "run_times": {"this_property": ["r²SCAN single point, 2 runs (28 atoms): 5 s (48 k-points) and 12 s (168 k-points) on 16 vCPUs.", "r²SCAN single point with band energies, 2 runs (28 atoms, 48 k-points): 8 s (bands at 7 k-points) and 13 s (bands at 154 k-points) on 16 vCPUs.", "r²SCAN+SOC single point with band energies (28 atoms, 48 k-points, with a search for the band edges over many further k-points): 47 s on 16 vCPUs (Intel Xeon).", "Together these used 23 vCPU-minutes."]}}